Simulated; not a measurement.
{"formula": "Ti4RhPd3", "space_group": "P4/mmm", "property": "orbital make-up of the electronic states", "method": {"name": "r²SCAN, with Löwdin's projections of the states", "program": "our DFT code", "known_error": "In our tests on 61 crystals, our DFT code and VASP agreed within 0.05 eV on a centre and 1 point on a share nine times in ten, but another choice of orbitals often changes a share by 10 to 60% of itself, and typically moves a centre by 0.1 eV, or by 0.3 for an early metal's d and 0.7 for a metal's p."}, "notes": ["Our DFT code projects the states on free atoms' orbitals, made orthogonal by Löwdin's method, and our own script averages over energy, so counts and shares are approximate.", "A shell's centre is the mean energy of the middle 80% of its filled states, over all its element's atoms, and its marks are the means around their 10% and 90% points. Its count includes its share of the bonds, so a formally empty shell has one too.", "Energies are from the Fermi level, and states are counted down to −12 eV, or −17 for Ti 3d. A shell may have gaps between its marks, so its centre is a mean and needn't be a level. Weight in a distant band can pull a mark far out, and the centre too.", "Densities of states are of both spins, and are converged to about 5%, except beside narrow peaks and in dips. Those at the Fermi level are averaged over about 0.1 eV, so beside a steep edge they take in its tail.", "The rest of the states lies in shells that aren't named, such as most elements' outer s, or in no orbital, as between the atoms. Most metals' empty p shells aren't projected on, so their neighbours' counts and shares take in part of that weight.", "The remaining notes are on the crystal's structure and ground state.", "r²SCAN can give a metal moments that are too large, or that the real one lacks, and can choose the wrong order."], "values": {"filled_shells": {"Ti 3d": {"electrons_per_atom": 2.8, "centre_eV": -1.95, "lower_mark_eV": -4.7, "upper_mark_eV": -0.2}, "Rh 4d": {"electrons_per_atom": 8.3, "centre_eV": -3.35, "lower_mark_eV": -4.8, "upper_mark_eV": -1.7}, "Pd 4d": {"electrons_per_atom": 9.2, "centre_eV": -3.86, "lower_mark_eV": -5.0, "upper_mark_eV": -2.4}}, "states_at_the_fermi_level_per_eV_per_atom": 0.85, "mean_states_per_eV_per_atom_in_ranges_from_the_fermi_level": {"−1.5 to 0 eV": 0.76, "−0.3 to 0 eV": 0.83, "0 to 0.3 eV": 0.91, "0 to 1.5 eV": 1.13}, "shares_at_the_fermi_level_percent": {"Ti 3d": 70, "Pd 4d": 12, "Rh 4d": 4, "the rest": 14}, "states_at_the_fermi_level_per_eV_per_atom_of_its_element": {"Ti 3d": 1.2, "Rh 4d": 0.3, "Pd 4d": 0.26}}, "structure": {"cell": {"a": 2.859, "c": 14.962}, "sites": [["Ti", "2g", 0, 0, 0.1172], ["Ti", "2g", 0, 0, 0.3733], ["Rh", "1c", 0.5, 0.5, 0], ["Pd", "1d", 0.5, 0.5, 0.5], ["Pd", "2h", 0.5, 0.5, 0.2452]], "relaxed_in": "r²SCAN", "starting_structure": "a calculated one from the Alexandria database"}, "ground_state": {"method": "r²SCAN", "program": "our DFT code", "energy_above_hull_meV_per_atom": 31, "magnetic_order": "antiferromagnetic"}, "notes_on_the_results": {"notes": ["Within 1.5 eV of the Fermi level the density of states, per eV and atom and averaged over about 0.1 eV, is highest (1.39) at +1.00 eV. Within 1.5 eV of the Fermi level it is lowest (0.55) at the lower end of that range."]}, "run_times": {"this_property": ["Our DFT code, r²SCAN single point with density of states (8 atoms, 432 k-points, 2,645-point k-mesh for the density of states, spin-polarised): 64 s on 16 vCPUs (AMD EPYC)."]}}